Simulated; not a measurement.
{"formula": "TlCm3O6", "space_group": "Cmc2_1", "property": "refractive index and optical absorption", "method": {"name": "r²SCAN by independent particles, moved to HSE06's gap, without excitons, local fields, phonons or spin–orbit coupling", "program": "dft", "known_error": "In our test on PbTe, whose gap spin–orbit coupling nearly closes, this method falsely made it a solar cell of 28% efficiency."}, "notes": ["Spin–orbit coupling, which is left out, may change the gap and this spectrum.", "The onsets share the error of HSE06's gap. We have no test on such magnets, and in our tests on four magnetic dioxides of actinides HSE06 missed the measured gap by 0.3 eV on average.", "The remaining notes are on the crystal's structure and ground state.", "Nearly all the compounds of Cm from which the hull is built are copies of like elements' compounds, so a missing competing phase is likelier than usual.", "The ground state's band edges weren't searched for again with spin–orbit coupling, so its gap with that may be too wide. The ground state's two gaps alone don't show whether spin–orbit coupling has inverted the bands.", "With spin–orbit coupling a gap in r²SCAN is usually too narrow, unless the bands are inverted, so it needn't be nearer the real one than the gap without.", "r²SCAN can choose the wrong magnetic order, or give one to a crystal that really has none."], "caution": "Some of these results are doubtful; see the notes after them.", "structure": {"cell": {"a": 9.222, "b": 11.542, "c": 5.774}, "sites": [["Tl", "4a", 0, 0.1808, 0], ["Cm", "4a", 0, 0.3994, 0.4346], ["Cm", "8b", 0.1963, 0.1059, 0.4916], ["O", "4a", 0, 0.0226, 0.2058], ["O", "4a", 0, 0.2213, 0.6464], ["O", "8b", 0.16, 0.4818, 0.713], ["O", "8b", 0.1656, 0.2664, 0.2146]], "relaxed_in": "r²SCAN", "starting_structure": "a guess, made by putting other elements into another crystal's structure, with its cell estimated from like compounds, by learned potentials and a fit to DFT's volumes"}, "values": {"refractive_index_at_long_wavelengths": 2.23, "electronic_permittivity": 4.98, "refractive_index_at_589_nm": 2.41, "refractive_index_at_589_nm_by_polarisation": {"along a": 2.28, "along b": 2.38, "along c": 2.55}, "birefringence_at_long_wavelengths": 0.159, "birefringence_at_589_nm": 0.274, "abbe_number": null, "onset_of_direct_absorption_at_1_per_μm_eV": 2.17, "onset_above_band_gap_eV": 0.32, "onset_of_direct_absorption_at_10_per_μm_eV": 3.43, "direct_absorption_at_589_nm_per_μm": 0.49, "efficiency_of_an_ideal_solar_cell_0.5_μm_thick_by_direct_absorption_percent": 17.0}, "ground_state": {"method": "r²SCAN", "program": "dft", "energy_above_hull_meV_per_atom": 7, "magnetic_order": "antiferromagnetic"}, "notes_on_the_results": {"notes": ["Spin–orbit coupling takes much of r²SCAN's gap, so this spectrum, which lacks it, may be far from the real one.", "Every transition is moved up by 1.30 eV, which makes the least direct gap 1.96 eV, as in HSE06. The band gap in HSE06 is 1.85 eV, and without phonons nothing is absorbed between the two.", "The transition across r²SCAN's least direct gap is weak: its Kane energy 2|p|²/m is 0.05 eV, as a mean over polarisations (0.14 along a, 0.00 along b and 0.00 along c). No transition at that point up to 3.0 eV higher has a mean Kane energy of 1 eV.", "Some polarisation reaches 1 per μm at 2.01 eV, and at 2.27 eV all of them do, a spread of 0.26 eV. By axis, it is first reached at 2.01 eV along a, 2.27 eV along b and 2.16 eV along c.", "Up to 9 eV, the mean ε₂, smoothed by 0.1 eV, has peaks of 1.8 at 4.3 eV, 3.8 at 5.8 eV and 4.5 at 7.4 eV.", "Light of 589 nm lies above the direct gap, so the index there is the real part of a complex one, which we haven't tested and which can change fast with the wavelength. The mean index rises by 0.0977 from 656 to 486 nm, for an Abbe number of 14.4, which doesn't count, since the crystal absorbs at or near those wavelengths.", "Sunlight (AM1.5G) offers 18.3 mA/cm² above the band gap of 1.85 eV, of which a film 500 nm thick on a mirror, with no reflection at its front, absorbs 12.0 by direct transitions. With only the radiative loss of a perfect absorber with that gap, a film's efficiency would be 17.0%. That is as uncertain as the absorption near the edge.", "The shift exceeds the gap that it corrects, so the strength of the absorption near the edge is uncertain. Where that absorption is strong, the index is uncertain too, even at long wavelengths. In a magnet one shift for all transitions is crude, and those within an ion's own shell, which colour many such crystals, are missing. With Tl and Cm, spin–orbit coupling could lower the edge by anything from almost nothing to about 1.2 eV, and no value from this spectrum is corrected for that. If p, d or f levels of Tl and Cm form a band edge, spin–orbit coupling mixes them, which can brighten a weak or forbidden transition, though not one that parity forbids, and can shrink the spread between polarisations. r²SCAN misplaces the f levels of Cm, so the transitions from or to them are unreliable.", "The remaining notes are on the crystal's structure and ground state.", "At its size, the gap in r²SCAN is typically 20 to 40% too narrow, by our tests, and can be under half the real one."]}, "run_times": {"this_property": ["HSE06 single point with band energies (40 atoms, 12 k-points, bands at 6 k-points, spin-polarised): 17 min on 32 vCPUs (Intel Xeon).", "r²SCAN single point with independent-particle optics, 2 runs (40 atoms, 64 k-points, spin-polarised): 3.4 min (1 k-point for the optics, 196 empty bands) and 1.9 h (271 empty bands, k·p interpolation between the k-points) on 16 vCPUs (Intel Xeon).", "Together these used 40 vCPU-hours."]}}